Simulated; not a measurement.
{"formula": "Ni3Ir", "space_group": "Pmmn", "property": "magnetocrystalline anisotropy and orbital moments", "method": {"name": "r²SCAN with spin–orbit coupling, in the projected form, by second variation, summed by tetrahedra, without the spins' canting", "program": "dft", "known_error": "On 20 ferromagnetic metals in our tests, given their measured structures and orders, it had the measured easy direction for 16 and the anisotropy constant within a factor of two for 10, but another order can reverse its sign. r²SCAN has no unique form for spins that can tilt. On 60 random magnets with small cells, in the DFT code but with smearing, older PAW data and coarser k-meshes, the spin–orbit part in its multicollinear form, which we trust less, differed from the projected form's by a median of 21%, and had the other sign for 6."}, "notes": ["The anisotropy field is 2K/M, the magnetic hardness is √(K/μ₀M²), and the bound on the energy product is for a coercivity as large as that field.", "With so heavy an element, second variation can be a third off a self-consistent result.", "The anisotropy is for 0 K, and includes the dipolar energy. We haven't tested the orbital moments against measurements.", "An element's sites are numbered as they come in the structure.", "The remaining notes are on the crystal's structure and ground state.", "The magnetic orders were compared without spin–orbit coupling, which is strong on Ir, and can change which is lowest.", "r²SCAN can give a metal moments that are too large, or that the real one lacks, and can choose the wrong order."], "values": {"anisotropy_constant_MJ_per_m3": 7.16, "anisotropy_energy_meV_per_magnetic_atom": 0.52, "easy_axis": "c", "hard_axis": "b", "direction_is_clear_of_the_k_point_error": true, "anisotropy_field_T": 21, "magnetic_hardness_parameter": 3.47, "bound_on_the_energy_product_kJ_per_m3": 148, "spin_magnetisation_T": 0.86, "orbital_moments_μB": {"spins along c": {"Ni1": 0.036, "Ni2": 0.051, "Ir": 0.166}, "spins along a": {"Ni1": 0.046, "Ni2": 0.052, "Ir": 0.153}}}, "structure": {"origin_choice": 2, "cell": {"a": 4.143, "b": 5.095, "c": 4.405}, "sites": [["Ni", "2a", 0.25, 0.25, 0.1669], ["Ni", "4e", 0.25, 0.001, 0.6625], ["Ir", "2b", 0.25, 0.75, 0.1664]], "relaxed_in": "r²SCAN", "starting_structure": "a calculated one from the Alexandria database"}, "ground_state": {"method": "r²SCAN", "program": "dft", "energy_above_hull_meV_per_atom": 36, "magnetic_order": "ferromagnetic"}, "notes_on_the_results": {"notes": ["Spin–orbit coupling is added to the collinear state by second variation. In r²SCAN the spin moments within atomic spheres are Ni1 0.87, Ni2 0.89, Ir 0.96 μB. The magnetic atoms are taken to be those of Ni1, Ni2 and Ir.", "The easiest direction is c. Spins along a cost 0.52 meV per magnetic atom more, and along b, the hardest, 0.97. The barrier between the first two is K = 7.16 MJ/m³, to within about 0.54 from the k-points and how they are summed.", "In meV per magnetic atom, the energy along a less that along c is made of +0.44 from spin–orbit coupling in second variation with smearing, +0.08 from removing the smearing and +0.00 from the dipolar fields between the atoms (without a sample's shape). Half the change in each element's spin–orbit energy is Ni −0.17, Ir +0.60. That splits what two elements cause together equally between them, and would add up to the first part if second order were exact.", "Orbital moments are means over a site's atoms, projected on orthogonalised (Löwdin) atomic orbitals, in second variation, and positive where parallel to the atom's spin.", "The dipolar part is summed over the spin density of the run without spin–orbit coupling. It leaves out each atom's field on itself, taking an atom to be all the points that lie nearest to it.", "In its projected form, r²SCAN sees the spin density only along the direction that is being tested, so a tilt of the spins away from that direction has no exchange field. Symmetry lets the spins cant when they lie along some of these directions. The projected form leaves out the energy of that canting, which can exceed the whole anisotropy, and reverse its sign.", "The finest k-mesh has 11,664 points. The directions' energies are summed on it by tetrahedra, which have no smearing but converge more slowly with the k-mesh. The density, the spin and orbital moments and the elements' shares have a Gaussian smearing of 0.1 eV. The PAW data and the cutoff, of 627 eV, are the defaults of the DFT code.", "The remaining notes are on the crystal's structure and ground state.", "Another structure of this formula, one from Alexandria in space group Pnma, lies 21 meV per atom below the crystal."]}, "run_times": {"this_property": ["r²SCAN single point (8 atoms, 432 k-points, spin-polarised): 30 s on 4 vCPUs (Intel Xeon).", "NumPy and SciPy, dipolar sum over the spin density: 5 s on 4 vCPUs (Intel Xeon).", "r²SCAN single point with force-theorem magnetic anisotropy, continued from the converged state, 2 runs (8 atoms, 432 k-points, spin-polarised): 4.2 min (3,456-point k-mesh for the non-self-consistent bands) and 10 min (11,664-point k-mesh for the non-self-consistent bands) on 4 vCPUs (Intel Xeon).", "Together these used 60 vCPU-minutes."]}}